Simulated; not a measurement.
{"formula": "Tl2PbI2Cl2", "space_group": "I4/mmm", "property": "refractive index and optical absorption", "method": {"name": "r²SCAN with spin–orbit coupling, by independent particles, with the shift that would give HSE06's gap without the coupling, and without excitons, local fields or phonons", "program": "dft", "known_error": "In our tests it missed 15 measured gaps of compounds of Tl, Pb or Bi by 0.4 eV on average, mostly too low, and eight refractive indices were 4% too high."}, "notes": ["Each transition is smeared by 0.1 eV, which limits how well an onset is placed.", "Local fields would lower the index and the absorption most for light polarised perpendicular to its layers. In our tests on four layered semiconductors, that index less the one within the layers was 0.2 to 0.6 too high, so a large birefringence may be half the real one, and a small one many times too small or of the wrong sign.", "If this is a halide perovskite, its gap with the coupling is far too narrow: in our tests by 0.5 eV with germanium, and in static cubic cells by 1.1 to 2.1 with tin and 1.5 with lead.", "The remaining notes are on the crystal's structure and ground state.", "Without spin–orbit coupling, the gap in r²SCAN+rVV10 of a halide of Tl or Pb is typically about 10% too narrow.", "With spin–orbit coupling a gap in r²SCAN+rVV10 is usually too narrow, so it needn't be nearer the real one than the gap without."], "caution": "Some of these results are doubtful; see the notes after them.", "structure": {"cell": {"a": 5.515, "c": 17.572}, "sites": [["Tl", "4e", 0, 0, 0.3695], ["Pb", "2a", 0, 0, 0], ["I", "4e", 0, 0, 0.1804], ["Cl", "4c", 0, 0.5, 0]], "relaxed_in": "r²SCAN+rVV10", "starting_structure": "a calculated one from the Open Quantum Materials Database"}, "values": {"refractive_index_at_long_wavelengths": 2.34, "electronic_permittivity": 5.46, "refractive_index_at_589_nm": 2.68, "refractive_index_at_589_nm_by_polarisation": {"across c": 2.54, "along c": 2.94}, "birefringence_at_long_wavelengths": 0.31, "birefringence_at_589_nm": 0.403, "abbe_number": null, "onset_of_direct_absorption_at_1_per_μm_eV": 2.03, "onset_above_band_gap_eV": 0.0, "onset_of_direct_absorption_at_10_per_μm_eV": 3.04, "direct_absorption_at_589_nm_per_μm": 2.7, "efficiency_of_an_ideal_solar_cell_0.5_μm_thick_by_direct_absorption_percent": 21.4}, "ground_state": {"method": "r²SCAN+rVV10", "program": "dft", "energy_above_hull_meV_per_atom": 81, "magnetic_order": "none"}, "notes_on_the_results": {"notes": ["Every transition is moved up by 0.30 eV, which without the coupling would make the least direct gap 2.98 eV, as in HSE06. The coupling narrows r²SCAN's least direct gap by 0.95 eV, to 1.73 eV, which the shift makes 2.03 eV. It narrows r²SCAN's band gap by 0.95 eV, and the same change turns the 2.98 eV in HSE06 into 2.03 eV.", "The absorption at 589 nm is rough: near that height above the edge, a sum on this k-mesh without the coupling is up to 20% off the converged absorption. The absorption that is given below without the coupling is the converged one.", "Some polarisation reaches 1 per μm at 2.03 eV, and at 2.12 eV all of them do, a spread of 0.10 eV. By axis, it is first reached at 2.03 eV across c and 2.12 eV along c.", "Up to 9 eV, the mean ε₂, smoothed by 0.1 eV, has a peak of 7.7 at 4.3 eV.", "Light of 589 nm lies above the direct gap, so the index there is the real part of a complex one, which we haven't tested and which can change fast with the wavelength. The mean index rises by 0.1360 from 656 to 486 nm, for an Abbe number of 12.3, which doesn't count, since the crystal absorbs at or near those wavelengths.", "Sunlight (AM1.5G) offers 14.0 mA/cm² above the band gap of 2.03 eV, of which a film 500 nm thick on a mirror, with no reflection at its front, absorbs 13.5. With only the radiative loss of a perfect absorber with that gap, a film's efficiency would be 21.4%.", "Without the coupling, by the same functional and shift, absorption would reach 1 per μm at 2.98 eV, which is at its band gap of 2.98 eV; the spread between polarisations would be 0.28 eV; the index at 589 nm would be 2.41; the Abbe number would be 9.2; a film's efficiency would be 4.8%."]}, "run_times": {"this_property": ["r²SCAN single point, 2 runs (7 atoms): 7 s (32 k-points) and 10 s (147 k-points) on 4 vCPUs (Intel Xeon).", "r²SCAN single point with band energies, 6 runs (7 atoms, 32 k-points): from 8 s (bands at 7 k-points) to 11 s (bands at 18 k-points) on 4 vCPUs (Intel Xeon), summing to 54 s.", "HSE06 single point with band energies (7 atoms, 32 k-points, bands at 4 k-points): 20 s on 16 vCPUs (Intel Xeon).", "r²SCAN+SOC single point with band energies (7 atoms, 32 k-points, with a search for the band edges over many further k-points): 10 s on 16 vCPUs (AMD EPYC).", "r²SCAN+SOC single point with independent-particle optics (7 atoms, 147 k-points, 9,408-point k-mesh for the optics, 180 bands): 13 min on 16 vCPUs (Intel Xeon).", "r²SCAN single point with independent-particle optics (7 atoms, 147 k-points, 9,408-point k-mesh for the optics, 90 bands): 88 s on 16 vCPUs (Intel Xeon).", "r²SCAN single point with independent-particle optics (7 atoms, 75 k-points, 90 bands, k·p interpolation between the k-points): 58 s on 4 vCPUs (Intel Xeon).", "Together these used 4.1 vCPU-hours."]}}